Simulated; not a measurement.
{"formula": "BaAl2(P2O7)2", "space_group": "P-1", "property": "point defect", "of": {"defect": "O vacancy", "site": ["O", "2i", 0.0747, 0.6762, 0.2627]}, "method": {"name": "DD-RSH-CAM supercell at one k-point, with the atoms held where r²SCAN left them after a search in PBEsol, and corrected for its size", "program": "VASP 6.6.1, with our DFT code for the band gap and the permittivities, and pydefect 0.10.1 for the correction", "known_error": "Seven anion vacancies' levels were 0.2 eV from measured ones on average."}, "notes": ["Only the nearest neighbours are listed, so longer bonds may be left out.", "The remaining notes are on the crystal's structure and ground state.", "The gap in r²SCAN is typically 20 to 30% too narrow, by our tests."], "caution": "Some of these results are doubtful; see the notes after them.", "values": {"host_band_gap_eV": 10.28, "stable_charges": [2, 0, -2], "transition_levels": [{"charges": "+2/0", "above_valence_band_eV": 4.61, "below_conduction_band_eV": 5.67}, {"charges": "0/-2", "above_valence_band_eV": 8.77, "below_conduction_band_eV": 1.51}]}, "structure": {"cell": {"a": 6.041, "b": 6.088, "c": 7.778, "alpha": 96.59, "beta": 102.3, "gamma": 104.67}, "sites": [["Ba", "1a", 0, 0, 0], ["Al", "2i", 0.3775, 0.6907, 0.2293], ["P", "2i", 0.1808, 0.4648, 0.8073], ["P", "2i", 0.4881, 0.2444, 0.3372], ["O", "2i", 0.0747, 0.6762, 0.2627], ["O", "2i", 0.2259, 0.6382, 0.9772], ["O", "2i", 0.2464, 0.6144, 0.6593], ["O", "2i", 0.3238, 0.3692, 0.2371], ["O", "2i", 0.3328, 0.3001, 0.8288], ["O", "2i", 0.4293, 0.0077, 0.2225], ["O", "2i", 0.4789, 0.2409, 0.5271]], "relaxed_in": "r²SCAN", "starting_structure": "a guess, made by putting other elements into another crystal's structure, and relaxing or resizing it with learned potentials"}, "ground_state": {"method": "r²SCAN", "program": "our DFT code", "energy_above_hull_meV_per_atom": 0, "magnetic_order": "none"}, "notes_on_the_results": {"notes": ["Charges from +2 to −2 were calculated, in a supercell of 84 atoms whose images lie 9.6 Å apart. There, at one mean-value k-point, away from Γ, VASP relaxed twelve defect structures with PBEsol, and then, with r²SCAN, the best at each charge that the defect held. A relaxation stops, often at its first step in the second functional, once it is predicted to gain under 4 meV more in the first or 8 meV in the second, and that gain is counted. One that runs out of steps may have up to 50 meV left. The size correction (after Kumagai and Oba) uses a static permittivity of 5.5 to 7.7 by axis. Of three sites it is on the one that is lowest at a charge of +2, by 0.04 and 0.70 eV in PBEsol. Its other charges were started only there, and on another site its levels may differ. Of the seven sites that O has, only three were calculated.", "VASP then ran DD-RSH-CAM on five of the defect's structures and on the perfect cell, with the atoms held. Those are the states that were stable in r²SCAN or might become so, and the hybrid hasn't tested any other charge. The valence-band top is the perfect cell's highest level, moved by r²SCAN's step from its k-point to the true top, and the gap of 10.3 eV is DD-RSH-CAM's by our DFT code. DD-RSH-CAM's share of exact exchange falls from 100% at short range to 40% at long range, which is the inverse of the crystal's electronic permittivity, and is half way between at 0.3 Å.", "As the Fermi level rises through the gap, the defect's charge goes from +2 to 0, then −2. (+2/0) lies 4.61 eV above the valence-band top and 5.67 eV below the conduction-band bottom. It takes more than one electron at once (negative U), and there the charge +1 lies 0.11 eV higher. (0/−2) lies 8.77 eV above the valence-band top and 1.51 eV below the conduction-band bottom. It takes more than one electron at once (negative U), and there the charge −1 lies 0.10 eV higher.", "Counting from the valence-band top, the study from r²SCAN's energies, in HSE06's gap of 7.5 eV, has (+2/+1) at 2.47 eV; (+1/0) at 2.51 eV; (0/−1) at 6.80 eV; (−1/−2) at 6.81 eV. That puts (+2/+1) 5.00 eV, (+1/0) 4.96 eV, (0/−1) 0.67 eV and (−1/−2) 0.66 eV below HSE06's conduction-band bottom.", "At a charge of +2, its nearest P (at first 1.51 Å away) moves about 0.75 Å outwards. At a charge of 0, its nearest P (at first 1.51 Å away) moves about 0.15 Å inwards. At a charge of −2, one Ba atom nearby moves 1.1 Å, and then has 5 O at 2.54 to 2.81 Å.", "At a charge of −1, DD-RSH-CAM leaves a force of 1.3 eV/Å, net of any in the perfect cell, on an atom of a localised state that misses being stable by 0.10 eV, so that state might gain up to some tenths of an eV by relaxing.", "In the study in r²SCAN, the last electron at a charge of −2 is bound hardly more deeply, if at all, than one that traps itself in the perfect crystal, which gains 0.94 eV with its self-interaction avoided. So it may belong or pass to the host, and that charge may not be stable. In our tests on nine oxides of Zn, Cd or main-group metals, DD-RSH-CAM's gap was always wider than the measured one, by 0.7 eV on average. So this gap may be too wide, and levels may lie nearer one edge or both than is given."]}, "run_times": {"this_property": ["Our DFT code, r²SCAN DFPT permittivity and Born charges with their ground state (21 atoms, 45 k-points, further k-points of its own for the field's response): 25 s on 16 vCPUs (Intel Xeon).", "Our DFT code, RPA@r²SCAN dielectric matrix at one q-point with its ground state (21 atoms, 4 k-points, 1,110 empty bands, 150 eV screening cutoff): 33 s on 16 vCPUs (AMD EPYC).", "Our DFT code, DD-RSH-CAM single point (21 atoms, 18 k-points): 76 s on 16 vCPUs (Intel Xeon).", "Our DFT code, DD-RSH-CAM's screened stand-in single point with band energies (21 atoms, 18 k-points, bands at 2 k-points): 77 s on 16 vCPUs (Intel Xeon).", "Our DFT code, r²SCAN single point (21 atoms, 45 k-points): 14 s on 4 vCPUs (AMD EPYC).", "Our DFT code, HSE06 single point with band energies (21 atoms, 18 k-points, bands at 2 k-points): 75 s on 16 vCPUs (AMD EPYC).", "Our DFT code, r²SCAN single point with band energies (21 atoms, 80 k-points, bands at 4 k-points): 8 s on 16 vCPUs (AMD EPYC).", "Our DFT code, r²SCAN DFPT Γ-point phonons, permittivity and Born charges with their ground state (21 atoms, 45 k-points, further k-points of its own for the field's response): 46 s on 16 vCPUs (AMD EPYC).", "pydefect, finite-size charge corrections, 18 runs: 2 to 3 s each on 4 vCPUs (AMD EPYC), summing to 45 s.", "Its runs, timed or not, include those on the perfect crystal, and the semilocal search for the defect's structures."]}}